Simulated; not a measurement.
{"formula": "Ga4GeSb2Se", "space_group": "I-42m", "property": "infrared spectrum", "method": {"name": "r²SCAN+rVV10, from the harmonic vibrations at Γ and the Born charges, with the response to a field in r²SCAN", "program": "dft", "known_error": "In our tests of r²SCAN on 200 measured infrared and Raman lines of 41 crystals, half of the frequencies were within 1.6% and nine in ten within 7%, soft ones worst, but no intensity was compared with a measurement."}, "notes": ["By symmetry, the optical modes are 2A1 + 2B1, seen in Raman spectra alone; 4B2 + 6E, seen in both Raman and infrared spectra; and A2, seen in neither.", "Only a few kinds of bond are examined in naming a mode's motion, so it may also stretch others.", "The lines are at their harmonic, transverse frequencies. Stability away from Γ wasn't calculated. Intensities are areas, averaged over directions and for a mole of the formula as it's written. A relative one has the largest as 100, and is null where symmetry forbids the line. Brackets give the direction of the field that is absorbed. Only the main shares of the kinetic energy are given.", "The remaining notes are on the crystal's structure and ground state.", "The ground state's two gaps alone don't show whether spin–orbit coupling has inverted the bands.", "With spin–orbit coupling a gap in r²SCAN+rVV10 is usually too narrow, unless the bands are inverted, so it needn't be nearer the real one than the gap without."], "caution": "Some of these results are doubtful; see the notes after them.", "structure": {"cell": {"a": 5.921, "c": 11.854}, "sites": [["Ga", "8i", 0.2395, 0.2395, 0.1182], ["Ge", "2a", 0, 0, 0], ["Sb", "4d", 0, 0.5, 0.25], ["Se", "2b", 0, 0, 0.5]], "relaxed_in": "r²SCAN+rVV10", "starting_structure": "a calculated one from the Alexandria database"}, "values": {"infrared_active_lines": 10, "strongest_line_cm-1": 227, "its_intensity_km_per_mol": 298, "total_intensity_km_per_mol": 1250, "highest_polar_longitudinal_frequency_cm-1": 271, "lines": [{"frequency_cm-1": 60, "symmetry": "E (⊥ c)", "relative_intensity": 0, "raman_active": true, "kinetic_energy": "Ga 55%, Sb 25%"}, {"frequency_cm-1": 81, "symmetry": "E (⊥ c)", "relative_intensity": 0, "raman_active": true, "kinetic_energy": "Ga 53%, Sb 37%"}, {"frequency_cm-1": 85, "symmetry": "B1", "relative_intensity": null, "raman_active": true, "kinetic_energy": "Sb 62%, Ga 38%"}, {"frequency_cm-1": 97, "symmetry": "B2 (∥ c)", "relative_intensity": 1, "raman_active": true, "kinetic_energy": "Ga 60%, Ge 26%"}, {"frequency_cm-1": 152, "symmetry": "E (⊥ c)", "relative_intensity": 66, "raman_active": true, "kinetic_energy": "Se 61%, Sb 18%, Ge 15%", "motion": "stretches Ga–Se"}, {"frequency_cm-1": 162, "symmetry": "B2 (∥ c)", "relative_intensity": 27, "raman_active": true, "kinetic_energy": "Se 72%", "motion": "stretches Ga–Se"}, {"frequency_cm-1": 167, "symmetry": "A1", "relative_intensity": null, "raman_active": true, "kinetic_energy": "Ga 100%", "motion": "stretches Ga–Se"}, {"frequency_cm-1": 188, "symmetry": "E (⊥ c)", "relative_intensity": 65, "raman_active": true, "kinetic_energy": "Sb 40%, Ga 36%, Se 17%", "motion": "stretches Ga–Se"}, {"frequency_cm-1": 192, "symmetry": "B2 (∥ c)", "relative_intensity": 79, "raman_active": true, "kinetic_energy": "Sb 45%, Ga 35%, Ge 17%"}, {"frequency_cm-1": 195, "symmetry": "A2", "relative_intensity": null, "raman_active": false, "kinetic_energy": "Ga 100%"}, {"frequency_cm-1": 220, "symmetry": "B1", "relative_intensity": null, "raman_active": true, "kinetic_energy": "Ga 62%, Sb 38%"}, {"frequency_cm-1": 222, "symmetry": "A1", "relative_intensity": null, "raman_active": true, "kinetic_energy": "Ga 100%"}, {"frequency_cm-1": 227, "symmetry": "E (⊥ c)", "relative_intensity": 100, "raman_active": true, "kinetic_energy": "Ga 61%, Sb 38%"}, {"frequency_cm-1": 261, "symmetry": "E (⊥ c)", "relative_intensity": 52, "raman_active": true, "kinetic_energy": "Ga 48%, Ge 45%", "motion": "stretches Ga–Ge"}, {"frequency_cm-1": 268, "symmetry": "B2 (∥ c)", "relative_intensity": 27, "raman_active": true, "kinetic_energy": "Ga 51%, Ge 45%", "motion": "stretches Ga–Ge"}]}, "ground_state": {"method": "r²SCAN+rVV10", "program": "dft", "energy_above_hull_meV_per_atom": 27, "magnetic_order": "none"}, "notes_on_the_results": {"notes": ["The Born charges, as means over directions and each element's atoms, are 1.91 for Ga, −0.72 for Ge, −1.74 for Sb and −3.45 for Se. A line's dipole needn't follow from the mean Born charges, since their principal values run from −1.09 to 0.00 for Ge and from −2.19 to −1.51 for Sb.", "Spin–orbit coupling may invert the bands, and these values, which leave it out, could then be far off.", "The remaining notes are on the crystal's structure and ground state.", "In r²SCAN+rVV10, a gap as narrow as this crystal's is often half the real one, or less."]}, "run_times": {"this_property": ["r²SCAN+rVV10 finite-difference Γ-point phonons with their ground state (8 atoms, 200 k-points): 85 s on 16 vCPUs (AMD EPYC).", "r²SCAN DFPT permittivity and Born charges with their ground state (8 atoms, 200 k-points, further k-points of its own for the field's response): 3.4 min on 4 vCPUs (Intel Xeon 6975P-C).", "Together these used 36 vCPU-minutes."]}}